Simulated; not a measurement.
{"formula": "CeO2", "space_group": "Fm-3m", "property": "the optical frequencies, with the atoms that move in each", "method": {"name": "lattice dynamics at Γ, starting from the crystal as relaxed in B3LYP", "program": "our DFT code", "run_in": "B3LYP", "as_run": ["Our DFT code calculated the vibrations at Γ by perturbation theory in B3LYP, for the relaxed crystal."], "in_general": "The harmonic frequencies at the zone centre of the primitive cell are calculated in the ground state's own method and magnetic order, for a metal or an insulator. They leave out the longitudinal shift, anharmonicity and the rest of the zone, so they can't show that a crystal is stable. Against 15 or more crystals' measurements, r²SCAN's and HSE06's highest frequency was typically 2 or 3% off, more if soft. Our DFT code gives the force constants, or VASP the forces on displaced atoms, from which our own scripts take them. The scripts impose the crystal's symmetry and the acoustic sum rule, and find the modes."}, "notes": ["Our DFT code calculated the vibrations at Γ by perturbation theory in B3LYP, for the relaxed crystal."], "structure": {"cell": {"a": 5.462}, "sites": [["Ce", "4a", 0, 0, 0], ["O", "8c", 0.25, 0.25, 0.25]], "relaxed_in": "B3LYP", "starting_structure": "a measured one from the Crystallography Open Database"}, "values": {"lowest_optical_vibration_at_Γ_in_cm⁻¹": 254, "highest_vibration_at_Γ_without_the_longitudinal_shift_in_cm⁻¹": 437}, "notes_on_the_results": {"notes": ["Optical vibrations at Γ in cm⁻¹, each with the element that has the largest share of its kinetic energy: 254 (×3, 81% O), 437 (×3, 100% O). In a polar crystal these are the transverse frequencies.", "Each element's frequency in cm⁻¹, if one of its atoms moved in every primitive cell, all in step, with the other atoms held, as a root mean square over sites and directions: Ce 109 and O 349. That leaves out the forces between an atom and its own copies, the nearest 3.9 Å away, so an atom that moved alone could be far faster. The root mean square of all the frequencies at Γ, with the three acoustic ones as zero, is 292 cm⁻¹."]}, "run_times": {"this_calculation": ["Our DFT code, B3LYP DFPT Γ-point phonons with their ground state (3 atoms, 7×7×7 k-mesh): 38 s on 16 vCPUs (AMD EPYC)."]}}